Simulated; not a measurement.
{"formula": "AcZnTaO5", "space_group": "C2/c", "property": "electric field gradients and quadrupole couplings", "method": {"name": "r²SCAN", "program": "dft", "known_error": "In our tests on 74 crystals, 83 quadrupole couplings of various elements lay typically 10% from the measured ones, and within 25% four times in five, though small ones can be far off."}, "notes": ["The gradients are for atoms at rest. Vzz is the tensor's principal value of largest size. A coupling is the size of eQVzz/h, for the isotope's tabulated quadrupole moment Q (Stone, IAEA, INDC(NDS)-0833, 2021). A site's number counts its element's sites in the structure's order.", "Spin–orbit coupling is left out, which can move the gradients at and beside Ta. In our tests it moved some heavy elements' by next to nothing, and Bi's in Bi₂Se₃ by over half.", "We haven't compared a gradient at Ac with measurement, so the known error doesn't cover it.", "The remaining notes are on the crystal's structure and ground state.", "In a wide-gap oxide of Ti, V, Nb, Ta, Mo or W, the gap in r²SCAN is typically 0 to 15% below the measured edge of absorption, by our tests."], "values": {"sites": {"Zn": {"Vzz_1e21_V_per_m2": 3.72, "asymmetry": 0.0, "Vzz_axis": "at 66° to its shortest bond (to O)", "isotope": "67Zn", "quadrupole_coupling_size_MHz": 11.0, "highest_NQR_line_MHz": 3.3}, "Ac": {"Vzz_1e21_V_per_m2": 57.5, "asymmetry": 0.2}, "Ta": {"Vzz_1e21_V_per_m2": 11.2, "asymmetry": 0.22, "isotope": "181Ta", "quadrupole_coupling_size_MHz": 861, "highest_NQR_line_MHz": 183}, "O1": {"Vzz_1e21_V_per_m2": -1.92, "asymmetry": 0.3, "isotope": "17O", "quadrupole_coupling_size_MHz": 1.19, "highest_NQR_line_MHz": 0.351}, "O2": {"Vzz_1e21_V_per_m2": 3.32, "asymmetry": 0.41, "isotope": "17O", "quadrupole_coupling_size_MHz": 2.06, "highest_NQR_line_MHz": 0.598}, "O3": {"Vzz_1e21_V_per_m2": 3.11, "asymmetry": 0.31, "isotope": "17O", "quadrupole_coupling_size_MHz": 1.93, "highest_NQR_line_MHz": 0.568}}}, "structure": {"cell": {"a": 6.77, "b": 9.482, "c": 7.482, "beta": 110.89}, "sites": [["Zn", "4e", 0, 0.3154, 0.25], ["Ac", "4e", 0, 0.6653, 0.25], ["Ta", "4a", 0, 0, 0], ["O", "4e", 0, 0.9366, 0.25], ["O", "8f", 0.0977, 0.1954, 0.0891], ["O", "8f", 0.1977, 0.4468, 0.4272]], "relaxed_in": "r²SCAN", "starting_structure": "a calculated one from the Alexandria database"}, "ground_state": {"method": "r²SCAN", "program": "dft", "energy_above_hull_meV_per_atom": 33, "magnetic_order": "none"}, "run_times": {"this_property": ["r²SCAN single point with electric field gradients (16 atoms, 180 k-points): 15 s on 16 vCPUs (Intel Xeon)."]}}